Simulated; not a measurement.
{"material": "amorphous Si₆₅B₂₇Al₈ oxide", "nominal_atomic_percent": {"Al": 2.83, "B": 9.56, "O": 64.6, "Si": 23.01}, "how_its_cells_were_made": "The learned potential PET-MAD-S 1.6 cooled 6 melts of about 98 atoms (starting temperature 4300 to 4500 K) at 120 K/ps, with its pressure corrected to DFT's, to 45% of their starting temperature, and then to 300 K in a few ps. VASP, in r²SCAN+rVV10 without spin, then relaxed each glass's atoms and volume at 0 K. Springs kept the hot anions from pairing. So fast a quench leaves more disorder than a real glass has, and the composition may really crystallise or unmix.", "cell": "Number 2 of 5. One cell's values scatter about the glass's.", "atoms_in_the_cell": {"Al": 2, "B": 10, "O": 64, "Si": 23}, "structure": {"method": "A learned potential's quench, last relaxed in r²SCAN+rVV10 by our DFT code.", "cubic_cell_side_angstrom": 11.308, "positions_angstrom": {"Al": [[2.62, 4.6, 9.31], [8.64, 1.6, 0.49]], "B": [[5.63, 0.23, 1.62], [0.94, 4.69, 7.1], [8.26, 6.06, 9.4], [4.31, 0.26, 8.84], [1.98, 9.04, 1.66], [2.46, 3.47, 5.63], [11.2, 2.28, 1.07], [7.71, 10.85, 10.07], [6.1, 6.49, 8.47], [6.46, 2.53, 1.11]], "O": [[2.71, 1.49, 1.1], [3.15, 4.61, 5.39], [2.23, 6.2, 3.54], [3.5, 11.05, 5.14], [1.43, 3.52, 6.53], [8.19, 9.29, 4.94], [5.16, 9.16, 6.04], [4.65, 8.35, 10.82], [4.07, 10.94, 7.66], [5.57, 6.18, 9.7], [3.32, 3.98, 1.69], [1.83, 8.75, 2.98], [5.17, 10.37, 1.07], [4.63, 1.59, 8.9], [10.59, 9.06, 9.85], [1.28, 5.07, 8.34], [8.69, 0.34, 3.81], [7.44, 6.31, 8.32], [1.94, 10.31, 1.21], [9.64, 8.1, 0.88], [8.54, 7.34, 3.24], [6.89, 2.18, 4.48], [7.32, 2.68, 11.17], [7.7, 1.99, 2.0], [0.23, 6.82, 10.77], [1.74, 0.51, 3.42], [0.05, 5.42, 6.34], [10.01, 2.58, 0.55], [5.97, 3.74, 1.56], [0.83, 3.26, 1.28], [1.73, 8.43, 9.33], [2.14, 8.02, 0.74], [10.38, 10.53, 5.53], [10.05, 9.47, 3.11], [5.99, 0.24, 5.95], [0.68, 7.68, 5.14], [6.77, 7.14, 5.28], [8.36, 4.84, 9.99], [5.41, 2.73, 6.62], [2.95, 6.31, 10.27], [10.26, 0.94, 7.53], [7.88, 1.73, 6.86], [9.43, 7.07, 5.69], [8.31, 0.05, 11.17], [8.98, 7.08, 9.89], [11.15, 7.07, 2.74], [1.15, 0.68, 6.0], [8.83, 2.4, 9.18], [3.93, 4.13, 8.31], [0.54, 10.23, 7.77], [0.16, 0.95, 1.38], [4.8, 6.01, 0.85], [4.76, 5.28, 3.35], [5.6, 1.41, 0.94], [2.49, 3.47, 10.57], [2.84, 2.33, 4.99], [4.2, 10.85, 9.99], [4.12, 7.0, 5.17], [6.66, 9.95, 10.17], [6.39, 3.52, 8.86], [6.18, 0.13, 2.88], [11.09, 7.73, 7.62], [5.31, 6.98, 7.49], [8.09, 11.21, 8.78]], "Si": [[5.18, 9.89, 10.83], [4.66, 10.66, 6.19], [9.83, 7.98, 2.48], [0.33, 8.89, 8.61], [1.72, 7.43, 10.61], [1.66, 0.48, 1.81], [11.23, 11.25, 6.7], [7.36, 1.13, 3.36], [5.37, 7.57, 5.98], [1.16, 7.4, 3.62], [2.37, 3.06, 0.79], [9.34, 10.26, 4.34], [10.96, 6.98, 6.2], [10.17, 7.74, 10.72], [6.52, 1.75, 6.0], [5.02, 2.99, 8.18], [8.78, 1.2, 8.08], [3.57, 5.74, 4.34], [4.74, 4.72, 1.85], [7.69, 3.41, 9.75], [8.21, 7.67, 4.81], [2.31, 0.8, 4.89], [4.55, 6.76, 10.78]]}}, "density": {"method": "The volume that VASP's r²SCAN+rVV10 gave after the learned potential's quench.", "known_error": "It was 4% from the measured density (root mean square) in 45 oxide glasses and dense films.", "g_per_cm3": 2.1}, "thermal_conductivity": {"method": "Calculated by the harmonic theory of Allen and Feldman, in r²SCAN+rVV10 without spin, by our plane-wave PAW DFT code. That relaxed the cell's atoms again at its volume, to 0.003 eV/Å, and found its force constants by perturbation theory, at 500 eV and Γ. They were interpolated to 4×4×4 wavevectors, with the long-ranged forces of the Born charges. A mode's diffusivity sums its couplings to the others by the heat flux, and we gave that sum's delta function a Gaussian's standard deviation of 1.6 meV, which is four spacings of the lower half of the modes. The modes have Bose–Einstein statistics, and the structure is frozen at every temperature. Anharmonicity, the long free paths of sound waves, any electrons' heat and a film's interfaces are left out.", "known_error": "It usually reads low, and it failed its check on films. For about 55 bulk oxide glasses at room temperature, it gave a median 0.8 of the measured value, and 0.65 to 1.1 for eight in ten. About a quarter of those were measured as diffusivities, which we multiplied by our own heat capacities. For 19 oxide and nitride films the median was 0.8 too, but that range was 0.5 to 1.6, and it predicted the changes between one laboratory's films no better than assuming none. In–Zn and In–Ga–Zn oxides read 0.45 to 0.75, and no oxide of Hf or Zr could be checked. Other temperatures are nearly unchecked, and the cold values can be much lower still, as Si₃N₄'s was at 100 K.", "at_300_k_w_per_m_k": 0.797, "along_x_y_and_z_at_300_k_w_per_m_k": [0.705, 0.755, 0.931], "by_temperature_w_per_m_k": {"100 K": 0.409, "150 K": 0.556, "200 K": 0.66, "250 K": 0.738, "300 K": 0.797, "400 K": 0.881, "500 K": 0.935, "600 K": 0.971}}, "dielectric_response": {"method": "Perturbation theory in r²SCAN+rVV10 by our DFT code, on a shifted 2×2×2 mesh, with the ions' part from the harmonic modes at Γ. One soft mode can dominate that part in a cell.", "known_error": "These weren't themselves checked against measurements. In 356 oxide cells both constants were a median 2% above those of a method in VASP, whose static constant erred by about 25% against measured oxides. That one was 1.6 to 1.8 times too high for five of nine films with much La or Zr, and only 0.4 to 0.6 of the four highest measured constants, those of Nb₂O₅, SrTa₂O₆, LaLuO₃ and a bismuth borate.", "electronic_dielectric_constant": 2.12, "static_dielectric_constant": 3.77, "mean_born_charges_e": {"Al": 2.65, "B": 2.23, "O": -1.59, "Si": 3.23}}, "notes_on_the_results": {"remarks": ["One melt gave no relaxation. The relaxation stalled."]}, "run_times": ["r²SCAN+rVV10 relaxation, perturbation theory with a field and Allen–Feldman sums in our DFT code (99 atoms): 381 s on 16 vCPUs (AMD EPYC)."]}